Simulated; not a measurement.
{"step": "SiN(CH3)2* + H* → HN(CH3)2* + Si*", "face": "CoSi₂(111)", "about": "Part of a network of reactions for the thermal atomic layer deposition of CoSi2 on itself. The slab was cut from the crystal at rev-vdW-DF2's lattice (a = 5.349 Å), and is 10.7 Å thick, with its lowest 50% of atoms held and Si outermost. In rev-vdW-DF2 it had the lowest surface energy of 18 endings of 9 low-index faces that aren't polar, each in its smallest cell, at chemical potentials midway between those of the film's equilibria with its two neighbouring solids. In rev-vdW-DF2's tests of this slab with Cl, CO and an adatom, a finer k-mesh than the energies' moved an energy of adsorption by up to 0.02 eV (1.6%), a wider cell (where the site was the same) by 0.01 eV (1.2%), and more held layers by 0.09 eV (7.5%), where the percentages are of those energies' mean size.", "method": "Plane-wave PAW DFT in our DFT code. rev-vdW-DF2 made the structures and vibrations, from starts that learned potentials proposed, and r²SCAN+rVV10, optB88-vdW and RPBE are single points on those structures. optB88-vdW is close kin to rev-vdW-DF2, so their agreement shows little, and RPBE has no dispersion, so it binds large fragments too weakly. A star marks what is adsorbed. Each fragment is alone in its cell on a clean face, where a film that grows is crowded and rough. Energies are electronic, with no zero-point energy unless they say so. The slab is Co36Si72, with its lowest 54 atoms held, in a cell of 1.12 nm² by 27.5 Å, with a dipole correction. Its k-mesh is 2×2 shifted for structures and 3×3 shifted for energies, which are extrapolated from a Gaussian smearing of 0.2 eV. Each energy had a search for lower electronic states. rev-vdW-DF2's also tested for a magnet, and the other methods have spin only where it found one. Wavenumbers are with the slab held still, so by the reduced mass the stretch of a bond to one of its atoms is too low, by up to about half where that atom is much the lighter. Reactants and products are each at their lowest found, and apart, from runs that aren't among those timed here. Atoms count as bonded within 1.22 times the sum of their covalent radii plus 0.1 Å, and hollows of different stacking aren't told apart.", "search": "The learned potential PET-MAD began 18 scans and 40 guesses with the bonds half made, and refined the lowest, which it also tried at 24 other places. Another learned potential climbed from 32 copies of the lowest tops. DFT tried 2 of the lowest paths, and a lower one may exist. Moves between sites and conformers are taken to be faster than the step. One calculator jumped between all these structures, which is the likely cause of any warning on its trajectory's energy.", "known_errors": ["Against 15 barriers of small molecules on Ru, Rh, Ir and NiAl, derived from measurements (three are those of functionals that match molecular beams, one of them RPBE), the mean absolute error was 0.41 eV (46% of the mean size) in rev-vdW-DF2, 0.50 (55%) in r²SCAN+rVV10, 0.35 (39%) in optB88-vdW and 0.16 (18%) in RPBE. On average rev-vdW-DF2 put the 7 from the gas 0.56 eV (77%) too low, the 5 splittings on the surface 0.29 eV (31%) too low and the 3 recombinations 0.28 eV (22%) too high. In rev-vdW-DF2, 29 differences between them of over 0.2 eV (0.87 on average) were 58% off, and 86% had the right sign. So rev-vdW-DF2 missed our pass mark (0.2 eV and 25%, with differences under 50% off and 85% right in sign). RPBE met it. Trends between faces are barely tested. No measured case had a halogen, a precursor or a large ligand, or was on Mo or a silicide.", "A random 162 steps were searched again on PET-MAD alone, about three times as hard and from another seed. In rev-vdW-DF2 its top was over 0.1 eV lower (about 14% of a typical barrier) in 24, and that much higher in 11. Only 10 of the lower ones were converged saddles that lead to the products, and those were at most 0.5 eV lower.", "As a test of the program alone, VASP made r²SCAN+rVV10 single points on the same structures for 1099 steps of smaller fragments without spin. Its barriers differed from our DFT code's by a mean 0.004 eV (0.6% of their mean size), and by at most 0.03."], "outcome": "The top is a saddle that was converged on DFT's forces, with a negative curvature along its mode. DFT relaxations from its two sides gave the structures before and after it. Those could stop at 0.05 eV/Å, so either may be a shelf and no true minimum.", "top_above_the_reactants_eV": {"rev-vdW-DF2": 1.05, "r²SCAN+rVV10": 1.35, "optB88-vdW": 1.05, "RPBE": 1.39, "range": "0.34 eV, 28% of their mean size (0.30 eV without RPBE)"}, "reaction_energy_eV": {"rev-vdW-DF2": 0.09, "r²SCAN+rVV10": 0.31, "optB88-vdW": 0.05, "RPBE": 0.29, "range": "0.26 eV, 141% of their mean size (0.26 eV without RPBE)", "signs": "agree"}, "rates": {"about": "By transition-state theory, at kT/h over the highest in free energy of the top and the two sides, with no tunnelling, diffusion or count of equivalent paths. Where two fragments meet, a constant is per site, and is to be multiplied by both coverages. The adsorbate's atoms vibrate harmonically on a rigid slab, with imaginary modes and those under 50 cm⁻¹ raised to that, which understates the entropy of what is loosely bound.", "°C": [200, 300, 400], "forward": {"rev-vdW-DF2_zero_point_change_to_the_top_eV": -0.1, "rev-vdW-DF2_prefactor_over_the_top_at_300_°C_per_s": "1.2e+13", "log10_rate_constant_per_s": {"rev-vdW-DF2": [2.8, 4.7, 6.0], "r²SCAN+rVV10": [-0.4, 2.1, 3.8], "optB88-vdW": [2.8, 4.7, 6.0], "RPBE": [-0.8, 1.7, 3.5], "range": [3.6, 3.0, 2.5], "range_without_RPBE": [3.2, 2.6, 2.2]}}, "backward": {"rev-vdW-DF2_zero_point_change_to_the_top_eV": -0.26, "rev-vdW-DF2_prefactor_over_the_top_at_300_°C_per_s": "1.2e+13", "log10_rate_constant_per_s": {"rev-vdW-DF2": [5.5, 6.9, 7.9], "r²SCAN+rVV10": [4.7, 6.2, 7.3], "optB88-vdW": [5.1, 6.6, 7.6], "RPBE": [4.0, 5.7, 6.9], "range": [1.5, 1.2, 1.0], "range_without_RPBE": [0.8, 0.7, 0.6]}}}, "in_rev-vdW-DF2": {"apart": {"SiN(CH3)2*": "Si to 3 Co and 4 Si", "H*": "H to 1 Co and 1 Si", "HN(CH3)2*": "N to 1 Si", "Si*": "Si to 3 Co and 4 Si"}, "along_the_path": {"before": {"eV_against_the_top_on_the_structures_mesh": -0.64, "parting_N5–Si10_Å": 2.08, "forming_N5–H11_Å": 2.97, "bonded": "N to 1 Si; Si to 2 Co and 4 Si; H to 1 Co and 1 Si"}, "top": {"eV_against_the_top_on_the_structures_mesh": 0.0, "parting_N5–Si10_Å": 3.23, "forming_N5–H11_Å": 1.58, "bonded": "N to 1 Si; Si to 3 Co and 4 Si; H to 1 Co"}, "after": {"eV_against_the_top_on_the_structures_mesh": -0.82, "parting_N5–Si10_Å": 3.29, "forming_N5–H11_Å": 1.04, "bonded": "N to 1 Si; Si to 3 Co and 4 Si"}}, "at_the_top": {"bonds_to_the_slab_Å": {"N5–Si(s)": [1.84], "Si10–Si(s)": [2.48, 2.49, 2.59, 2.68], "Si10–Co(s)": [2.63, 2.73, 2.74], "H11–Co(s)": [1.66]}, "own_bonds_Å": {"C1–N5": 1.46, "N5–C6": 1.46}, "bader_charge_e": -0.32, "bader_charges_e": {"C1": 0.32, "N5": -1.29, "C6": 0.32, "Si10": 0.17}, "work_function_eV": {"clean": 5.15, "with_it": 4.38}, "d_band_centre_of_the_bonded_atoms_when_clean_eV": -1.26, "largest_move_of_a_slab_atom_Å": 0.23, "wavenumbers_cm-1": "874i 49 93 109 130 156 170 191 224 241 263 312 518 586 894 1037 1060 1074 1140 1153 1212 1384 1409 1412 1427 1429 1447 2895 2899 2960 2965 2991 2996", "structure_Å": "C1 0.00 0.00 2.71; H2 -0.18 0.89 2.09; H3 -0.97 -0.34 3.11; H4 0.65 0.29 3.55; N5 0.65 -1.03 1.91; C6 1.27 -2.10 2.69; H7 1.98 -2.66 2.05; H8 0.52 -2.82 3.07; H9 1.82 -1.67 3.54; Si10 -2.06 -2.61 1.11; H11 1.74 -0.37 0.99; Si(s) 0.04 -1.39 0.21; Si(s) -1.96 -2.56 -1.57; Co(s) -3.78 -3.61 -0.61; Co(s) -0.13 -3.56 -0.59; Co(s) -1.92 -0.47 -0.59; Si(s) -1.95 -4.84 0.01; Si(s) -3.93 -1.40 0.01; Co(s) 1.91 -0.32 -0.66"}}, "run_times": ["a search for a fragment's poses with the learned potential PET-MAD (118 atoms): 751 s on 16 vCPUs (Intel Xeon).", "a search for a step's saddles with the learned potential PET-MAD (119 atoms): 3,750 s on 16 vCPUs (AMD EPYC).", "rev-vdW-DF2 search for a saddle and its ends in our DFT code, with the learned potential PET-MAD choosing the steps (119 atoms): 1,165 s on 16 vCPUs (AMD EPYC).", "rev-vdW-DF2 relaxation of a slab in our DFT code (108 atoms): 32 s on 16 vCPUs (AMD EPYC).", "rev-vdW-DF2 single point on a slab in our DFT code, with a search for lower electronic states, 3 runs (108 to 119 atoms): 19 to 282 s each on 16 vCPUs (AMD EPYC).", "r²SCAN+rVV10 single point on a slab in our DFT code, with a search for lower electronic states, 2 runs (108 to 119 atoms): 115 to 176 s each on 16 vCPUs (AMD EPYC).", "optB88-vdW single point on a slab in our DFT code, with a search for lower electronic states, 2 runs (108 to 119 atoms): 45 to 97 s each on 16 vCPUs (AMD EPYC).", "RPBE single point on a slab in our DFT code, with a search for lower electronic states, 2 runs (108 to 119 atoms): 34 to 62 s each on 16 vCPUs (AMD EPYC).", "searches for saddles and their ends with a learned potential, and not DFT (119 atoms): 21 s on one shared H100.", "rev-vdW-DF2 force constants of an adsorbate by finite differences in our DFT code, 2 runs (119 atoms): 593 to 647 s each on 16 vCPUs (AMD EPYC)."]}